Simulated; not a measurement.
{"formula": "CeCuPb", "space_group": "P6_3/mmc", "property": "Raman spectrum", "method": {"name": "harmonic modes at Γ, from force constants by displacements in r²SCAN", "program": "The DFT code, with our own scripts for the modes and their symmetries", "known_error": "In our tests on 8 metals, half of 23 measured Raman lines were met within 2.1%, but three were 13 to 15% off; none of those crystals had an imaginary mode at Γ."}, "notes": ["The lines' areas aren't calculated.", "The magnetic order has less symmetry than the atoms, and the modes are averaged over its domains, so any splitting that it causes is left out.", "Scattering by magnons is left out.", "The k-points can move a metal's low modes far: in our tests a denser mesh raised one by half in one metal, and made a large imaginary one real in another.", "The vibrations are calculated without spin–orbit coupling, which can shift them with such heavy atoms.", "The remaining notes are on the crystal's structure and ground state.", "r²SCAN leaves the 4f electron of trivalent Ce at the Fermi level, which can make an insulator a metal. A partly filled 4f shell has several states in r²SCAN, and a calculation can end in one that is up to 0.1 eV per atom above the lowest.", "r²SCAN can give a metal moments that are too large, or that the real one lacks, and can choose the wrong order."], "caution": "Some of these results are doubtful; see the notes after them.", "values": {"lines_allowed_by_symmetry": 2, "strongest_line_cm-1": null, "strongest_line_percent_of_area": null, "strongest_line_efficiency_1e-9_per_cm_per_sr": null, "total_efficiency_1e-9_per_cm_per_sr": null, "lines": [{"frequency_cm-1": 64, "symmetry": "E2g", "kinetic_energy_and_motion": "Pb 74%, Cu 26%"}, {"frequency_cm-1": 172, "symmetry": "E2g", "kinetic_energy_and_motion": "Cu 74%, Pb 26%"}], "optical_modes_by_where_symmetry_allows_them": {"Raman": "2E2g", "infrared": "2A2u + 2E1u", "neither Raman nor infrared": "2B1g + B2u + E2u"}}, "structure": {"cell": {"a": 4.617, "c": 8.194}, "sites": [["Ce", "2a", 0, 0, 0], ["Cu", "2c", "1/3", "2/3", 0.25], ["Pb", "2d", "1/3", "2/3", 0.75]], "relaxed_in": "r²SCAN", "starting_structure": "a calculated one from the Open Quantum Materials Database"}, "ground_state": {"method": "r²SCAN", "program": "dft", "energy_above_hull_meV_per_atom": 45, "magnetic_order": "antiferromagnetic", "kind_of_order_is_decided_in_this_method": false}, "notes_on_the_results": {"notes": ["In r²SCAN the crystal has no gap, so any laser would be in resonance.", "An imaginary frequency means that in r²SCAN the crystal would distort along that vibration. Moving the atoms along the vibration at 57i cm⁻¹ would lower the space group to P6_3mc.", "An imaginary mode, A2u at 57i cm⁻¹, isn't Raman-active, and so isn't among the lines.", "Its harmonic spectrum, by frozen waves, isn't settled, since shifts of the atoms by about 0.003 Å changed the energy or the moments by more than harmonic forces allow. So its stability isn't known, and the same may have spoilt the numbers here. r²SCAN can invent an imaginary mode in a magnetic metal: in our test it gave a stable ferromagnet (hcp Co) a large one, in two programs.", "The remaining notes are on the crystal's structure and ground state.", "The crystal lies 45 meV per atom above another structure of this formula, one from OQMD in space group F-43m.", "The magnetic order is undecided, since the lowest states are too close to rank with confidence.", "Spin–orbit coupling takes the ground state's density of states at the Fermi level from 0.13 to 0.15 per eV per atom."]}, "run_times": {"this_property": ["r²SCAN finite-difference Γ-point phonons with their ground state (12 atoms, 300 k-points, spin-polarised): 17 min on 16 vCPUs (AMD EPYC)."]}}